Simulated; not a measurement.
{"formula": "SnSO4", "space_group": "P-1", "property": "lattice thermal conductivity", "of": {"temperature_K": 300}, "method": {"name": "the phonons' Boltzmann equation with three-phonon, four-phonon and isotope scattering, and wave-like tunnelling between branches, on forces from r²SCAN+rVV10", "program": "The DFT code, phono3py 4.13 and FourPhonon 1.3, with our own scripts for the force constants", "known_error": "In our tests near 300 K, some in PBEsol, crystals that were too anharmonic for this method or had imaginary modes came out at 0.3 to 4 times the measured value."}, "notes": ["The crystal is taken as perfectly ordered, and any mixing of its elements on one kind of site, as in a solid solution, would usually lower the conductivity, and greatly if their masses differ widely.", "Wavevectors q are in the reciprocal axes of the conventional cell.", "The values leave out spin–orbit coupling.", "The remaining notes are on the crystal's structure and ground state.", "The gap in r²SCAN+rVV10 is typically 20 to 30% too narrow, by our tests."], "caution": "Some of these results are doubtful; see the notes after them.", "values": {"conductivity_W_per_m_K": null}, "structure": {"cell": {"a": 4.79, "b": 4.966, "c": 7.246, "alpha": 96.71, "beta": 100.67, "gamma": 88.03}, "sites": [["Sn", "2i", 0.2298, 0.6949, 0.6991], ["S", "2i", 0.257, 0.8122, 0.191], ["O", "2i", 0.0346, 0.1766, 0.7708], ["O", "2i", 0.2642, 0.6764, 0.9999], ["O", "2i", 0.359, 0.0962, 0.2096], ["O", "2i", 0.4431, 0.6576, 0.3305]], "relaxed_in": "r²SCAN+rVV10", "starting_structure": "a calculated one from the Materials Project"}, "ground_state": {"method": "r²SCAN+rVV10", "program": "dft", "energy_above_hull_meV_per_atom": 72, "magnetic_order": "none"}, "notes_on_the_results": {"notes": ["The conductivity isn't settled, since the calculation gives its phonons a mean width of 19.6% of their frequencies, counting none as over 100%, which is too wide for the method, whose limit is 8%. That width may be the method's error, since the crystal has stiff bonds, with phonons up to 1244 cm⁻¹, and where such bonds swing, as in a molecular ion, this method can overstate four-phonon scattering. Without four-phonon scattering, whose calculated rates are unsure once they are so high, the mean width would be 6.4%. The fitted force constants give no imaginary phonon.", "Much of the heat would pass by tunnelling between modes, which this method overestimates in a crystal of weakly bound layers, chains or molecules. The solution itself came to 0.87 W/(m K), as a mean over directions. That and the figures below may be far off, and count as no values. In our tests, crystals that were too anharmonic mostly came out at 0.4 to 0.9 times their measured conductivities, but CuI at 4 times. The force constants were fitted to the forces in 142 randomly displaced supercells, with Born charges found by perturbation theory with r²SCAN.", "By direction, the solution came to 0.90 W/(m K) along a, 1.02 along b and 0.70 along c, and its principal values are 0.68, 0.86 and 1.08. The lowest lies 11° from the normal to a and b. The lowest isn't settled, since much of it is tunnelling between modes, which this method overestimates across weakly bound layers or chains.", "The heat capacity is 2.01 MJ/(m³ K). In displacements as large as classical thermal motion's, the cubic forces are 13% of the harmonic ones. The strongest bonds set that figure, which says little of a loosely held atom. Over all the modes, most of which carry little heat, the phonons' widths are on average 19.6% of their frequencies, and would be 6.4% without four-phonon scattering. Four-phonon collisions make 42% of the scattering of those that carry the heat.", "Half of the heat is carried by phonons below 46 cm⁻¹, and nine tenths below 410, in a spectrum that reaches 1244 and whose widest gap runs from 634 to 990. Half is carried by free paths of over 1.5 nm, in modes that hold 2.3% of the heat capacity. Half is carried by phonons that are faster than 2.0 km/s, and half by those that live longer than 1.2 ps. These medians follow whichever modes still carry the heat, so more scattering can raise them.", "By frequency, in steps of 100 cm⁻¹ from zero, the shares of the heat are 65, 16, 8, 0, 5 and 2%, with 4% above 600. By branch, counted from the lowest at each wavevector, the first 6 carry 17, 24, 17, 2, 1 and 2%, and the other 30 together 37%.", "These are the 8 modes with the largest shares of the heat on this mesh of 693 wavevectors, each with its number of equivalent wavevectors, its frequency, speed and lifetime, and their joint share: branch 3 at q = (1/11, 0, 0), ×2, 23 cm⁻¹, 3.9 km/s, 6.7 ps, 3.1%; branch 2 at q = (0, 1/9, 0), ×2, 18 cm⁻¹, 3.4 km/s, 5.0 ps, 2.1%; branch 2 at q = (0, 0, 1/7), ×2, 12 cm⁻¹, 2.2 km/s, 13 ps, 2.0%; branch 3 at q = (0, 1/9, 0), ×2, 33 cm⁻¹, 4.6 km/s, 2.1 ps, 1.7%; branch 3 at q = (0, 0, 1/7), ×2, 21 cm⁻¹, 3.1 km/s, 5.2 ps, 1.5%; branch 3 at q = (1/11, 0, −1/7), ×2, 32 cm⁻¹, 3.8 km/s, 3.4 ps, 1.5%; branch 2 at q = (1/11, 0, 0), ×2, 18 cm⁻¹, 2.9 km/s, 5.8 ps, 1.4%; branch 3 at q = (0, 1/9, −1/7), ×2, 33 cm⁻¹, 4.0 km/s, 2.0 ps, 1.0%. The modes nearest Γ also stand for the longer waves that the mesh misses, so their shares, and those of the lowest frequencies, depend on the mesh. The four-phonon rates are sampled at random, so the lifetime and share of a mode that is scattered mostly that way can be far off.", "It would be 56% higher without four-phonon scattering, the same with one isotope of each element, and the same by relaxation times, which treat every collision as resisting the flow. Tunnelling between modes gives 55% of it, or 0.48 W/(m K), which is left out of the shares of the heat above. Our own correction for the longest sound waves, which phono3py's mesh samples poorly, gives 5% of the conductivity. In grains of 100 nm, whose walls scatter every phonon, it is 0.85 W/(m K), or 98% as much. Of the heat in those grains, tunnelling aside, half is carried below 50 cm⁻¹ and nine tenths below 418, and the lowest three branches carry 55%. Tunnelling isn't calculated again for the mean values without four-phonon scattering, with one isotope of each element and in grains, but is held at 0.48 W/(m K).", "By the fitted force constants, the lowest optical mode at Γ is 47 cm⁻¹, with 74% of its kinetic energy on Sn and 19% on O; and the lowest mode of the waves that double the cell, at q = (0, 0, 1/2), is 22 cm⁻¹, with 52% of its kinetic energy on Sn, 32% on O and 16% on S. Under 40 cm⁻¹ the fit can be off by tens of cm⁻¹, and can hide a weak instability.", "At 300 K its phonons are strongly damped. Heat then also shifts their frequencies, which is left out, and can change the value by a third or more. The widths and the four-phonon share may be too high, and the conductivity too low, since the crystal has stiff bonds, with phonons up to 1244 cm⁻¹, and where such bonds swing, as in a molecular ion, this method can overstate four-phonon scattering.", "A separate calculation of its harmonic spectrum, by frozen waves, found no imaginary mode at its own wavevectors.", "The remaining notes are on the crystal's structure and ground state.", "The crystal's relaxation began in space group P-1 with 24 atoms in the primitive cell, and ended within 0.03 Å of a smaller cell in that group.", "Another structure of this formula, a measured one (COD 2106908) in space group Pnma, lies 18 meV per atom below the crystal."]}, "run_times": {"this_property": ["Drawing of randomly displaced supercells: 2 s on 4 vCPUs (Intel Xeon).", "r²SCAN+rVV10 single point, 28 runs: from 17 s (36 atoms, 6 k-points) to 22 s (36 atoms, 2×2×2 k-mesh) on 4 vCPUs (AMD EPYC), summing to 9.1 min.", "r²SCAN+rVV10 single point, 118 runs: from 6 s (48 atoms, 2×2×2 k-mesh) to 16 s (60 atoms, 2×2×2 k-mesh) on 16 vCPUs (AMD EPYC), summing to 20 min.", "r²SCAN DFPT permittivity and Born charges with their ground state (12 atoms, 60 k-points, further k-points of its own for the field's response): 14 s on 16 vCPUs (AMD EPYC).", "phono3py and FourPhonon, phonon Boltzmann transport with three-phonon scattering and randomly sampled four-phonon processes, after a fit of force constants to given forces (12 atoms, 693 three-phonon q-points): 12 min on 16 vCPUs (AMD EPYC).", "Together these used 9.4 vCPU-hours."]}}